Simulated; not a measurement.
{"material": "amorphous Al₅₄Si₄₆ oxynitride with 49% N", "nominal_atomic_percent": {"Al": 22.6, "N": 28.49, "O": 29.66, "Si": 19.25}, "how_its_cells_were_made": "The learned potential PET-MAD-S 1.6 cooled 6 melts of about 98 atoms (starting temperature 3800 to 4300 K) at 84 to 94 K/ps, with its pressure corrected to DFT's, to 45% of their starting temperature, and then to 300 K in a few ps. VASP, in r²SCAN+rVV10 without spin, then relaxed each glass's atoms and volume at 0 K. Springs kept the hot anions from pairing. So fast a quench leaves more disorder than a real glass has, and the composition may really crystallise or unmix.", "cell": "Number 1 of 6. One cell's values scatter about the glass's.", "atoms_in_the_cell": {"Al": 22, "N": 28, "O": 29, "Si": 19}, "structure": {"method": "A learned potential's quench, last relaxed in r²SCAN+rVV10 by our DFT code.", "cubic_cell_side_angstrom": 10.527, "positions_angstrom": {"Al": [[2.31, 0.85, 6.56], [3.12, 7.16, 4.68], [3.42, 6.39, 8.27], [9.39, 7.24, 9.56], [6.01, 4.58, 9.19], [2.11, 1.17, 9.54], [0.25, 8.13, 5.55], [8.59, 1.81, 3.11], [6.04, 3.36, 3.98], [7.55, 9.11, 8.53], [1.49, 8.83, 0.35], [6.98, 1.6, 8.36], [4.1, 7.53, 1.77], [4.51, 2.49, 7.55], [9.19, 6.64, 2.66], [1.87, 3.83, 7.47], [6.58, 10.24, 0.41], [4.79, 2.11, 10.44], [5.51, 7.32, 7.04], [0.26, 0.76, 5.09], [3.94, 9.43, 9.81], [5.67, 0.94, 2.5]], "N": [[3.68, 7.24, 6.51], [7.37, 4.73, 7.89], [3.56, 10.04, 6.8], [4.78, 7.7, 3.62], [1.05, 2.03, 0.31], [6.3, 8.95, 7.11], [6.41, 6.26, 5.67], [6.34, 1.59, 0.82], [6.13, 4.99, 3.1], [9.81, 0.61, 2.4], [1.35, 10.05, 9.43], [1.97, 1.28, 4.81], [1.14, 8.51, 7.08], [6.63, 4.29, 0.37], [2.04, 5.26, 8.53], [9.8, 5.39, 9.18], [5.54, 6.72, 0.97], [4.89, 4.14, 6.63], [2.62, 2.18, 7.87], [9.41, 8.88, 8.65], [1.37, 4.73, 0.67], [4.27, 2.9, 4.37], [0.7, 7.11, 0.09], [5.68, 9.01, 9.9], [5.58, 2.78, 8.94], [6.27, 9.79, 2.21], [5.24, 6.32, 8.74], [8.89, 2.77, 1.52]], "O": [[8.53, 6.01, 4.14], [9.26, 8.37, 2.5], [2.72, 6.57, 2.2], [9.4, 2.01, 4.78], [9.64, 3.58, 7.08], [8.12, 6.14, 1.43], [0.48, 0.46, 6.92], [6.87, 1.91, 3.47], [3.94, 1.05, 2.62], [7.28, 8.32, 4.32], [5.56, 1.12, 7.03], [8.06, 1.53, 6.99], [3.96, 5.55, 4.5], [2.21, 4.2, 5.84], [10.4, 9.67, 4.48], [7.43, 0.21, 9.36], [1.11, 9.33, 1.96], [3.81, 0.67, 9.96], [3.19, 8.14, 8.77], [7.34, 3.61, 5.44], [2.06, 2.93, 2.67], [3.27, 8.7, 0.74], [9.17, 7.6, 6.05], [5.44, 10.13, 4.78], [0.22, 5.98, 2.73], [1.5, 7.53, 4.56], [7.58, 7.4, 9.51], [3.53, 3.15, 0.43], [8.34, 2.84, 9.41]], "Si": [[6.51, 4.69, 6.48], [10.3, 9.53, 2.79], [7.97, 7.1, 5.13], [1.29, 6.15, 1.6], [7.55, 2.89, 0.45], [0.33, 9.59, 8.14], [5.27, 10.13, 6.43], [8.64, 2.69, 6.1], [3.73, 4.15, 5.35], [6.64, 5.53, 1.52], [3.01, 1.95, 3.62], [8.85, 4.21, 8.47], [5.47, 6.17, 4.09], [2.06, 3.26, 1.07], [5.97, 7.36, 10.0], [10.22, 1.74, 1.21], [5.98, 9.02, 3.67], [0.89, 5.53, 9.76], [2.81, 8.58, 7.18]]}}, "density": {"method": "The volume that VASP's r²SCAN+rVV10 gave after the learned potential's quench.", "known_error": "It was 4% from the measured density (root mean square) in 45 oxide glasses and dense films.", "g_per_cm3": 2.82}, "thermal_conductivity": {"method": "Calculated by the harmonic theory of Allen and Feldman, in r²SCAN+rVV10 without spin, by our plane-wave PAW DFT code. That relaxed the cell's atoms again at its volume, to 0.003 eV/Å, and found its force constants by perturbation theory, at 500 eV and Γ. They were interpolated to 4×4×4 wavevectors, with the long-ranged forces of the Born charges. A mode's diffusivity sums its couplings to the others by the heat flux, and we gave that sum's delta function a Gaussian's standard deviation of 1.7 meV, which is four spacings of the lower half of the modes. The modes have Bose–Einstein statistics, and the structure is frozen at every temperature. Anharmonicity, the long free paths of sound waves, any electrons' heat and a film's interfaces are left out.", "known_error": "It usually reads low, and it failed its check on films. For about 55 bulk oxide glasses at room temperature, it gave a median 0.8 of the measured value, and 0.65 to 1.1 for eight in ten. About a quarter of those were measured as diffusivities, which we multiplied by our own heat capacities. For 19 oxide and nitride films the median was 0.8 too, but that range was 0.5 to 1.6, and it predicted the changes between one laboratory's films no better than assuming none. In–Zn and In–Ga–Zn oxides read 0.45 to 0.75, and no oxide of Hf or Zr could be checked. Other temperatures are nearly unchecked, and the cold values can be much lower still, as Si₃N₄'s was at 100 K.", "at_300_k_w_per_m_k": 1.23, "along_x_y_and_z_at_300_k_w_per_m_k": [1.27, 1.19, 1.22], "by_temperature_w_per_m_k": {"100 K": 0.484, "150 K": 0.758, "200 K": 0.964, "250 K": 1.11, "300 K": 1.23, "400 K": 1.38, "500 K": 1.46, "600 K": 1.52}}, "dielectric_response": {"method": "Perturbation theory in r²SCAN+rVV10 by our DFT code, on a shifted 2×2×2 mesh, with the ions' part from the harmonic modes at Γ. One soft mode can dominate that part in a cell.", "known_error": "These weren't themselves checked against measurements. In 356 oxide cells both constants were a median 2% above those of a method in VASP, whose static constant erred by about 25% against measured oxides. That one was 1.6 to 1.8 times too high for five of nine films with much La or Zr, and only 0.4 to 0.6 of the four highest measured constants, those of Nb₂O₅, SrTa₂O₆, LaLuO₃ and a bismuth borate.", "electronic_dielectric_constant": 3.26, "static_dielectric_constant": 7.71, "mean_born_charges_e": {"Al": 2.69, "N": -2.27, "O": -1.9, "Si": 3.13}}, "run_times": ["r²SCAN+rVV10 relaxation, perturbation theory with a field and Allen–Feldman sums in our DFT code (98 atoms): 326 s on 16 vCPUs (AMD EPYC)."]}